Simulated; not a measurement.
{"formula": "ScNbO4", "space_group": "C2/m", "property": "barrier to an ion's migration", "of": {"ion": "O", "charge": -2, "mechanism": "vacancy", "path": "the easiest that leads in all three directions"}, "method": {"name": "r²SCAN in a supercell, on paths from nudged elastic bands in the learned potential PET-MAD", "program": "The DFT code, with UPET 0.3.1 and ASE 3.30 for the paths", "known_error": "For doubly charged ions in crystals without moments we have compared only four barriers with measurements, which plain r²SCAN missed by 0.1 to 0.3 eV, three of them too low."}, "notes": ["The barrier is the least energy, above the lowest form of one isolated vacancy, at which the hops that were found join into one network in three directions. The energy to make the vacancy, its binding to other defects, and zero-point motion are left out.", "The supercell has 72 atoms and repeats every 9.8 Å, with the crystal's lattice held. The vacancy is made by removing O²⁻, against a uniform background charge, so no polaron goes with it.", "The potential's own figures come from structures that the learned potential PET-MAD relaxed and DFT didn't. The potential was trained on r²SCAN, and has no notion of charge.", "Within one search, any second potential only recalculates the energies, with no atom moved, and its figures aren't given here.", "An element's sites are numbered in the order in which the structure lists them.", "The search follows a limited number of forms and hops, and can miss a lower path.", "Fixed settings of the search for hops, unless a run says otherwise: BFGS relaxes the defect's forms to 0.015 eV/Å or for 150 steps, whichever comes first. Each hop is first relaxed halfway along, in up to 5 of the roomiest ways past the atoms in between. Only hops that may bear on a barrier, and a few more, get a band, by one of those ways. Another way gets one only if its middle lies below that band's top, so a lower way can be missed. A band starts with 5 to 9 images between its ends, and has springs of 1 eV/Å² and the improved tangent. FIRE moves it to 0.3 eV/Å or for 25 steps, and then, with its top image climbing and looser limits for the others, to 0.04 eV/Å or for 80 steps. A band that passes a resting place is split there. A top image that hasn't settled is then moved on its own, by BFGS. A hop is given up if its ends relax to other places, if over 0.12 eV/Å is left on its top image, or if an atom jumps over 2.2 Å between images. In a larger cell BFGS relaxes each form and saddle to 0.01 eV/Å or for 110 steps, with a saddle kept from moving along its unstable mode, or along its band if none is found. It counts as lost there if its fastest atom's distance to one of its 4 nearest neighbours changes by over 0.3 Å. Any band still running 120 minutes into the search is stopped, and so is any relaxation at 180 minutes.", "Fixed settings of the denser bands in PET-MAD: up to 12 hops that still have no saddle, and may decide the easiest path or the barrier that was asked for, get such bands from two starts, and keep the lower. Those have 7 to 35 images between their ends, whatever number the run has set, and springs of 5 eV/Å². FIRE moves them whole for up to 250 steps, and only then do their top images climb, by BFGS. They are given up 220 minutes into the search, and in this potential the search's other two limits on time are 180 minutes longer than usual.", "Fixed settings of DFT's correction of a hop: it takes up to 10 quasi-Newton steps, which start from the potential's force constants and move no atom over 0.2 Å. They end once the next is predicted to change the energy by under 0.02 eV, or 0.06 after the last that is allowed, and that change is added. A saddle whose first forces reach 0.15 eV/Å (rms) is also tested by a step off it, if any step is left.", "The remaining notes are on the crystal's structure and ground state.", "In a wide-gap oxide of Ti, V, Nb, Ta, Mo or W, the gap in r²SCAN is typically 0 to 15% below the measured edge of absorption, by our tests."], "caution": "Some of these results are doubtful; see the notes after them.", "values": {"barrier_in_all_three_directions_eV": 2.66, "hops_calculated_in_DFT": [{"between": "O2 and O1", "length_Å": 2.9, "direction": "along [102]", "saddle_above_the_lowest_form_eV": 1.34}, {"between": "O4 and O1", "length_Å": 2.98, "saddle_above_the_lowest_form_eV": 1.84}, {"between": "O3 and O3", "length_Å": 2.78, "direction": "in the bc plane", "saddle_above_the_lowest_form_eV": 2.46}, {"between": "O2 and O4", "length_Å": 3.13, "direction": "in the ac plane", "saddle_above_the_lowest_form_eV": 2.66}, {"between": "O2 and O2", "length_Å": 3.51, "direction": "along ⟨120⟩", "saddle_above_the_lowest_form_eV": 2.75}, {"between": "O2 and O1", "length_Å": 3.04, "direction": "in the ac plane", "saddle_above_the_lowest_form_eV": 2.8}, {"between": "O4 and O3", "length_Å": 3.17, "direction": "in the ac plane", "saddle_above_the_lowest_form_eV": 2.87}, {"between": "O2 and O3", "length_Å": 3.15, "saddle_above_the_lowest_form_eV": 3.1}, {"between": "O2 and O2", "length_Å": 3.52, "direction": "along a", "saddle_above_the_lowest_form_eV": 3.62}], "energy_above_the_lowest_form_eV": {"O2": 0.0, "O4": 0.33, "O1": 0.68, "O3": 0.89}, "neighbours_of_the_moving_ion": {"at_the_limiting_saddle": "1 Sc at 2.05 Å and 2 Nb at 2.22 to 2.45 Å", "nearest_other_atom_there": "O at 2.54 Å", "nearest_Sc_there_had_they_not_moved": "1.99 Å", "nearest_Sc_when_it_is_on_its_lattice_site": "1 at 2.21 Å"}, "by_the_learned_potential_alone": {"barrier_in_all_three_directions_without_size_correction_eV": null, "energies_along_the_limiting_hop_without_size_correction_eV": [0.0, 0.23, 0.75, 1.5, 2.18, 2.48, 1.47, 0.58, 0.3], "limiting_hop_bows_by_Å": 0.7}}, "structure": {"cell": {"a": 12.87, "b": 3.901, "c": 6.855, "beta": 107.11}, "sites": [["Sc", "4i", 0.1982, 0, 0.3022], ["Nb", "4i", 0.1015, 0, 0.7195], ["O", "4i", 0.0517, 0, 0.3658], ["O", "4i", 0.1358, 0, 0.9945], ["O", "4i", 0.25, 0, 0.6445], ["O", "4i", 0.3698, 0, 0.3013]], "relaxed_in": "r²SCAN", "starting_structure": "a calculated one from the Open Quantum Materials Database"}, "ground_state": {"method": "r²SCAN", "program": "dft", "energy_above_hull_meV_per_atom": 21, "magnetic_order": "none"}, "notes_on_the_results": {"notes": ["As the potential relaxes it in this supercell, without DFT, the vacancy is lowest at O2. It is 0.30 eV higher at O4, 0.63 eV higher at O1 and 0.76 eV higher at O3.", "The path also needs 3 other kinds of hop, with lower saddles, which this calculation left to the potential.", "The barrier isn't corrected for the strain between the defect and its periodic copies, which is often worth 0.1 eV. The potential's correction, from a cell of 288 atoms (15.8 Å), wasn't applied, since its energies shift there against each other by up to 1.18 eV, which is more than strain would explain, so the cell's size may matter more than usual. With the larger cell's energies, the potential's own barrier would go from 2.48 to 2.35 eV. No elastic band was run there, and its forms and saddles were only relaxed again, so one of them may have turned into another. By a sum over point charges, the charge's interaction with its copies makes the barrier too high by about 0.6 eV divided by the static permittivity, which wasn't calculated.", "On the potential's vacancy and saddle, r²SCAN found forces of 0.24 eV/Å (rms). Relaxing them in r²SCAN moved atoms by up to 0.08 Å. That took 1 step for the vacancy and 1 step for the saddle.", "Of 26 candidate hops, the potential has a finished band for 20. With no correction for the cell's size, it has the limiting hop's top at 2.48 eV. The lowest hops that this calculation left to the potential are one from O2 to O4, of 2.80 Å, with its top at 0.80 eV; one from O4 to O3, of 2.58 Å, at 0.96 eV; one from O1 to O1, of 2.57 Å in the ac plane, at 0.97 eV. Those with no finished band include one from O2 to O2, of 3.90 Å along b, whose roughly relaxed middle lies at 3.11 eV.", "The easiest path, which crosses the crystal along b, takes 0.71 eV, by a calculation that rests partly on structures which only the potential relaxed.", "The potential's own barrier has no value, since the vacancy's forms shift against each other by 0.27 eV between supercells of 72 and 288 atoms. Taken as they stand, its energies give 2.48 eV in this supercell.", "The remaining notes are on the crystal's structure and ground state.", "The crystal lies 21 meV per atom above another structure of this formula, one from the Materials Project in space group P2/c."]}, "run_times": {"this_property": ["The learned potential PET-MAD, relaxations and nudged elastic bands for a vacancy's hops, then single points of the smaller cell in PET-OMat (71 atoms, at least 20 paths, minima and saddles relaxed again with 287 atoms): 3.9 h on 16 vCPUs (AMD EPYC).", "The learned potential PET-MAD, finite-difference Hessian to precondition DFT's steps, 13 runs (71 atoms): 45 to 89 s each on 4 vCPUs, summing to 14 min.", "r²SCAN single point, 43 runs (71 atoms, 1 k-point, charged cell): 17 to 24 s each on 4 vCPUs (AMD EPYC), summing to 14 min.", "Together these used 65 vCPU-hours."]}}